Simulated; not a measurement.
{"material": "amorphous C₆₀B₄₀ at 2.356 g/cm³", "family": "covalent amorphous films", "design": {"base": "C", "second": "B", "second_percent": 40, "third": null, "third_percent": 0, "fourth": null, "fourth_percent": 0, "packing": 78}, "nominal_atomic_percent": {"B": 40.0, "C": 60.0}, "method": "One cell of this glass, which learned potentials quenched from the melt and DFT then relaxed. One cell's values scatter about the glass's. Springs hindered gas molecules from forming while it was hot, and where there is Si they also hinder any O from bonding to C or H. The density is an input. So fast a quench leaves far more dangling bonds than a real film has, and the composition may really crystallise or unmix. VASP then calculated the cells in r²SCAN+rVV10 at one k-point, without spin. A cell counts as relaxed if no force is over 0.15 eV/Å. A learned potential proposes how the ions follow a strain or a field, and directions in which it slides are pinned. That can leave one cell's modulus a fifth too high. The moduli are Voigt's averages, an upper bound. Neighbours are counted within 0.4 Å of the sum of their covalent radii but not across four-membered rings, and their means are over the atoms other than hydrogen. The mean bond length averages each kind of bond's median, and leaves out bonds to hydrogen. The formation energy is from the elements' crystals and molecules, whose runs had their own cutoff and k-meshes, with no correction. The electrons' responses are plain r²SCAN's. The spectrum is of independent electrons on a finer mesh, with the empty bands raised by HSE06's shift. The index is at 633 nm, from ε∞ in a finite field, with that spectrum's dispersion. A defect's absorption can pull a cell's index below √ε∞.", "check_against_measurements": {"summary": "Against measurements on deposited films, at their measured densities, this method's mean error, and its root-mean-square error in a change, were: Young's modulus 15% high and 31% (9 cases, and 4 with no value); index 31% high and 76% (10 cases, and 7 with no value); dielectric constant κ 4% low and 23% (13 cases, and 1 with no value). Over amorphous materials of all sorts, they were 1% high and 2% for 50 bond lengths, and 1% high and 13% for 53 coordination numbers. The index did no better than predicting no change. No formation energy or thermal conductivity was compared.", "properties": {"Young's modulus": {"bar": "missed, with an error in a change of 31%, against a bar of 22% and 143% for predicting no change", "least_change_taken_as_resolved": "37%"}, "dielectric constant κ": {"bar": "missed, with an error in a change of 23%, against a bar of 15% and 40% for predicting no change", "least_change_taken_as_resolved": "27%"}, "mean bond length": {"bar": "missed, with an error in a change of 2.7% among films, against a bar of 2% and 22% for predicting no change", "least_change_taken_as_resolved": "4%"}, "mean coordination number": {"bar": "missed, with an error in a change of 13% (15% among films), against a bar of 10% and 69% for predicting no change", "least_change_taken_as_resolved": "17%"}}, "failed": {"refractive index": "an error in a change of 76%, against a bar of 3.5% and 18% for predicting no change"}}, "atoms_in_the_cell": {"B": 40, "C": 60}, "density_g_per_cm3": 2.356, "youngs_modulus_gpa": 295.164, "mean_coordination": 3.64, "mean_bond_length_angstrom": 1.574, "formation_energy_ev_per_atom": 0.444, "pressure_gpa": 2.418, "bulk_modulus_gpa": 214.05, "shear_modulus_gpa": 116.19, "hse06_gap_between_levels_at_gamma_ev": 0.616, "failures": ["It gave no response to a field. Its gap in r²SCAN is under 0.25 eV, which is too narrow for a finite field."], "structure_from_the_learned_potential": {"cubic_cell_side_angstrom": 9.332, "positions_angstrom": {"B": [[3.166, 4.048, 8.599], [9.237, 5.804, 3.991], [8.424, 3.197, 6.424], [7.546, 3.157, 7.97], [1.442, 0.577, 6.218], [8.311, 0.576, 6.3], [2.012, 6.161, 8.797], [4.643, 5.907, 8.811], [1.045, 7.287, 1.804], [6.843, 1.952, 2.971], [6.341, 1.351, 8.129], [6.124, 3.243, 5.508], [0.183, 2.168, 4.626], [5.351, 2.563, 2.119], [7.756, 4.324, 2.251], [0.808, 6.264, 6.597], [3.308, 5.199, 6.48], [5.933, 3.888, 0.118], [4.423, 8.86, 2.941], [4.3, 7.964, 9.073], [6.207, 6.495, 1.704], [5.594, 8.051, 4.838], [9.051, 0.073, 1.577], [0.209, 2.788, 2.829], [4.178, 4.615, 4.573], [3.58, 1.355, 7.717], [8.675, 0.308, 8.505], [3.819, 4.641, 1.809], [7.719, 7.365, 2.207], [3.037, 1.091, 4.624], [1.38, 3.933, 0.87], [1.305, 1.671, 3.499], [1.693, 7.024, 5.093], [2.43, 0.069, 1.081], [8.759, 5.113, 8.172], [2.012, 0.145, 2.951], [7.815, 2.18, 0.852], [4.6, 7.183, 2.427], [6.989, 6.863, 4.92], [6.124, 6.892, 3.353]], "C": [[8.055, 2.808, 2.289], [3.412, 2.926, 7.565], [0.209, 8.891, 6.343], [8.54, 6.815, 4.913], [6.775, 2.117, 4.729], [1.817, 5.481, 5.791], [1.887, 8.726, 8.205], [4.17, 1.734, 1.633], [3.846, 0.409, 1.836], [1.52, 1.57, 5.042], [3.075, 8.987, 3.945], [2.303, 6.81, 0.881], [4.239, 7.184, 4.931], [5.737, 9.311, 3.86], [0.52, 6.215, 8.171], [4.962, 0.698, 7.953], [0.832, 1.918, 0.139], [2.939, 3.782, 0.785], [7.347, 5.794, 8.197], [3.638, 6.298, 1.536], [9.016, 5.141, 2.488], [3.284, 4.527, 3.312], [5.335, 4.059, 1.632], [0.896, 4.261, 2.35], [1.926, 4.629, 3.368], [6.215, 7.576, 6.211], [5.57, 1.242, 4.557], [2.719, 8.125, 9.287], [6.708, 2.553, 9.105], [8.995, 7.418, 8.274], [6.417, 4.949, 1.896], [7.617, 7.228, 8.185], [4.559, 3.226, 5.31], [9.051, 3.588, 7.918], [7.401, 0.35, 7.575], [4.87, 6.902, 0.738], [3.084, 2.376, 0.938], [4.541, 5.888, 5.473], [5.253, 8.695, 8.127], [0.392, 8.626, 7.909], [4.341, 1.861, 4.808], [3.748, 3.655, 6.466], [5.918, 6.131, 6.113], [6.669, 8.259, 7.573], [3.279, 5.573, 8.1], [0.628, 3.233, 8.981], [5.949, 5.142, 8.468], [8.184, 1.865, 5.377], [2.999, 7.739, 4.688], [2.075, 1.485, 0.583], [9.059, 6.557, 2.237], [6.867, 0.354, 2.95], [1.294, 5.29, 4.476], [7.014, 3.865, 6.555], [2.388, 0.421, 7.38], [8.92, 1.143, 0.426], [0.263, 7.55, 5.564], [7.763, 8.88, 2.29], [6.5, 5.166, 7.077], [1.105, 8.82, 1.933]]}}, "structure_relaxed_by_dft": {"cubic_cell_side_angstrom": 9.332, "positions_angstrom": {"B": [[3.166, 4.037, 8.572], [9.308, 5.935, 3.918], [8.37, 3.184, 6.461], [7.511, 3.145, 7.987], [1.479, 0.572, 6.195], [8.294, 0.589, 6.267], [2.006, 6.157, 8.791], [4.636, 5.914, 8.817], [1.055, 7.246, 1.788], [6.839, 1.936, 2.928], [6.342, 1.338, 8.137], [6.121, 3.261, 5.479], [0.21, 2.017, 4.651], [5.394, 2.532, 2.12], [7.762, 4.299, 2.307], [0.825, 6.251, 6.572], [3.318, 5.182, 6.484], [5.93, 3.873, 0.123], [4.426, 8.876, 2.93], [4.311, 7.967, 9.074], [6.136, 6.482, 1.819], [5.594, 8.057, 4.839], [9.019, 0.055, 1.572], [0.221, 2.757, 2.758], [4.195, 4.587, 4.538], [3.6, 1.344, 7.709], [8.673, 0.293, 8.477], [3.82, 4.656, 1.773], [7.754, 7.35, 2.348], [3.069, 1.073, 4.627], [1.38, 3.955, 0.849], [1.315, 1.663, 3.511], [1.727, 7.057, 5.15], [2.435, 0.054, 1.082], [8.732, 5.101, 8.191], [1.928, 0.11, 2.91], [7.79, 2.154, 0.854], [4.555, 7.241, 2.373], [6.998, 6.817, 4.952], [6.192, 6.894, 3.408]], "C": [[8.087, 2.783, 2.244], [3.43, 2.904, 7.565], [0.212, 8.924, 6.312], [8.567, 6.841, 4.937], [6.789, 2.155, 4.672], [1.86, 5.514, 5.776], [1.889, 8.742, 8.18], [4.161, 1.77, 1.628], [3.828, 0.43, 1.864], [1.577, 1.572, 5.013], [3.06, 8.997, 3.911], [2.293, 6.795, 0.87], [4.239, 7.163, 4.911], [5.764, 9.304, 3.868], [0.511, 6.207, 8.129], [4.972, 0.699, 7.997], [0.817, 1.894, 0.182], [2.937, 3.798, 0.77], [7.336, 5.792, 8.243], [3.614, 6.307, 1.545], [9.017, 5.085, 2.497], [3.313, 4.513, 3.294], [5.328, 4.064, 1.685], [0.917, 4.209, 2.339], [1.95, 4.62, 3.351], [6.191, 7.575, 6.223], [5.577, 1.232, 4.598], [2.719, 8.155, 9.305], [6.684, 2.558, 9.123], [8.981, 7.421, 8.253], [6.397, 4.942, 1.976], [7.618, 7.244, 8.194], [4.562, 3.243, 5.31], [9.026, 3.574, 7.965], [7.399, 0.36, 7.535], [4.874, 6.894, 0.742], [3.105, 2.388, 0.924], [4.537, 5.866, 5.467], [5.267, 8.678, 8.113], [0.391, 8.639, 7.882], [4.359, 1.836, 4.866], [3.769, 3.659, 6.473], [5.912, 6.11, 6.12], [6.676, 8.262, 7.553], [3.277, 5.574, 8.086], [0.635, 3.223, 9.001], [5.931, 5.126, 8.497], [8.204, 1.933, 5.394], [2.998, 7.737, 4.667], [2.065, 1.473, 0.578], [9.106, 6.534, 2.315], [6.862, 0.352, 2.932], [1.358, 5.374, 4.408], [7.006, 3.882, 6.55], [2.403, 0.426, 7.365], [8.891, 1.121, 0.406], [0.272, 7.601, 5.557], [7.77, 8.853, 2.301], [6.479, 5.151, 7.11], [1.048, 8.769, 1.903]]}}, "run_times": ["melt and quenches on learned NEPs in LAMMPS, and an anneal on PET-MAD-S 1.6, 6 runs (100 atoms): 3,698 to 3,857 s each on 4 vCPUs (Intel Xeon).", "r²SCAN+rVV10 relaxation in VASP, 6 runs (100 atoms): 366 to 933 s each on 16 vCPUs (AMD EPYC, Intel Xeon).", "r²SCAN response to a field in VASP, with no result, 3 runs: 40 to 46 s each on 16 vCPUs (AMD EPYC, Intel Xeon).", "r²SCAN+rVV10 elastic constants in VASP, 6 runs (100 atoms): 555 to 897 s each on 16 vCPUs (AMD EPYC, Intel Xeon).", "HSE06 levels in VASP, 4 runs (100 atoms): 44 to 60 s each on 16 vCPUs (AMD EPYC, Intel Xeon).", "r²SCAN optical spectrum in VASP, 4 runs (100 atoms): 258 to 269 s each on 16 vCPUs (AMD EPYC, Intel Xeon).", "r²SCAN response to a field in VASP (100 atoms): 1,010 s on 16 vCPUs (AMD EPYC).", "r²SCAN+rVV10 force constants in VASP (100 atoms): 598 s on 16 vCPUs (AMD EPYC)."]}